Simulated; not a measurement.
{"formula": "CaLaIr4Si4", "space_group": "P4/mmm", "property": "relaxed structure and formation energy", "method": {"name": "r²SCAN", "program": "our DFT code", "known_error": "On alloys and other crystals with few anions or none in our tests, it missed measured formation enthalpies by 0.05 eV per atom and volumes by 1.5% on average. Its competing phases and elements may have used one too. Put on one zero, their energies agreed within 0.13 meV per atom in nine of ten, but about one magnetic run in fifty ended in another state."}, "notes": ["A learned potential took the relaxation's first steps, and DFT finished it. No distortion of lower symmetry was looked for, except any that an order of spins or orbitals brings, so the crystal may be unstable against one.", "The values with spin–orbit coupling rest on a further run, with no atom moved. All the others leave it out. In our tests on six compounds, our DFT code and VASP differed by 0.01 eV per atom on average in the coupling's effect on the formation energy.", "The hull is built from a list of measured and predicted phases of these elements, in the same method. Most of those were relaxed by a learned potential and then loosely by DFT, which in a few left the potential's cell as it was.", "In our tests the cohesive energies of 22 transition metals missed by 0.4 eV per atom on average, and a compound carries its elements' errors in proportion.", "The states at the Fermi level are averaged over about 0.1 eV.", "A label such as Si1 counts that element's sites, in the structure's order.", "The formation energy is relative to fcc Ca, double hcp La, fcc Ir and diamond Si.", "Our list of phases has no other structure of this formula, so none was compared."], "values": {"formation_energy_eV_per_atom": -1.07, "energy_above_hull_meV_per_atom": 4, "cohesive_energy_eV_per_atom": 6.39, "band_gap_eV": 0.0, "states_at_fermi_level_per_eV_per_atom": 0.31, "unenhanced_sommerfeld_coefficient_mJ_per_K2_per_mol_of_atoms": 0.74, "density_g_per_cm3": 10.26, "volume_Å3_per_atom": 17.17, "magnetic_order": "none", "formation_energy_with_spin_orbit_eV_per_atom": -1.052, "band_gap_with_spin_orbit_eV": 0.0, "states_at_fermi_level_with_spin_orbit_per_eV_per_atom": 0.32, "dimensions_of_bonding": 3, "is_polar": false, "nearest_neighbours_Å": {"Ir–Si": 2.39, "Ca–Si": 3.16, "La–Si": 3.21}, "neighbours": {"Ca": "8 Si at 3.16 Å and 8 Ir at 3.23 Å [2 more Si at 3.72 Å]", "La": "8 Si at 3.21 Å and 8 Ir at 3.30 Å [2 more Si at 3.84 Å]", "Ir": "4 Si (2 at 2.39 and 2 at 2.41 Å), 4 Ir at 2.91 Å, 2 Ca at 3.23 Å and 2 La at 3.30 Å", "Si1": "4 Ir at 2.39 Å, 1 Si at 2.73 Å and 4 La at 3.21 Å", "Si2": "4 Ir at 2.41 Å, 1 Si at 2.48 Å and 4 Ca at 3.16 Å"}, "lowest_mixture_of_other_formulas": [{"formula": "CaIr2Si2", "space_group": "I4/mmm", "share_of_atoms": 0.5, "formation_energy_eV_per_atom": -1.022, "structure_is_by_analogy": true}, {"formula": "LaIr2Si2", "space_group": "I4/mmm", "share_of_atoms": 0.5, "formation_energy_eV_per_atom": -1.125, "structure_is_from": "the Materials Project"}], "energy_above_that_mixture_meV_per_atom": 4}, "structure": {"cell": {"a": 4.109, "c": 10.166}, "sites": [["Ca", "1a", 0, 0, 0], ["La", "1d", 0.5, 0.5, 0.5], ["Ir", "4i", 0, 0.5, 0.2454], ["Si", "2g", 0, 0, 0.3659], ["Si", "2h", 0.5, 0.5, 0.1218]], "relaxed_in": "r²SCAN", "before_relaxation": {"source": "a calculated one, made by putting other elements into a structure from the Materials Project or the Crystallography Open Database and relaxing it with the learned potential PET-OMat", "space_group": "P4/mmm", "cell": {"a": 4.127, "c": 10.188}, "sites": [["Ca", "1a", 0, 0, 0], ["La", "1d", 0.5, 0.5, 0.5], ["Ir", "4i", 0, 0.5, 0.2465], ["Si", "2g", 0, 0, 0.3699], ["Si", "2h", 0.5, 0.5, 0.1222]]}}, "notes_on_the_results": {"notes": ["The relaxed crystal is itself among the listed phases, one built by analogy with a form of CaLaIr₄Ge₄.", "No lower state came from starting with parallel spins."]}, "run_times": {"relaxation_and_ground_state": ["The learned potential PET-MAD, first guess at the structure, which DFT may not use (10 atoms): 16 s on 4 vCPUs (AMD EPYC).", "Our DFT code, r²SCAN single point, 5 runs (10 atoms): from 9 s (196 k-points, light settings) to 19 s (576 k-points) on 4 vCPUs (AMD EPYC), summing to 72 s.", "Our DFT code, r²SCAN relaxation (10 atoms, 256 k-points, 5 steps): 12 s on 16 vCPUs (AMD EPYC).", "Our DFT code, r²SCAN single point with band energies (10 atoms, 256 k-points, bands at 148 k-points): 11 s on 16 vCPUs (AMD EPYC).", "Our DFT code, r²SCAN single point with density of states (10 atoms, 147 k-points, 1,176-point k-mesh for the density of states): 16 s on 4 vCPUs (AMD EPYC).", "Our DFT code, r²SCAN+SOC single point with density of states (10 atoms, 147 k-points, 1,176-point k-mesh for the density of states): 34 s on 16 vCPUs (AMD EPYC).", "Together these used 22 vCPU-minutes."]}}